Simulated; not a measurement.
{"step": "SiH3Cl* → SiH2Cl* + H*", "covered_by": "Cl*, 11 in the cell, or 9.5 a nm²", "face": "NiSi₂(111)", "about": "Part of a network of reactions for the thermal atomic layer deposition of NiSi2 on itself. The slab was cut from the crystal at rev-vdW-DF2's lattice (a = 5.437 Å), and is 10.9 Å thick, with its lowest 50% of atoms held and Si outermost. In rev-vdW-DF2 it had the lowest surface energy of 18 endings of 9 low-index faces that aren't polar, each in its smallest cell, at chemical potentials midway between those of the film's equilibria with its two neighbouring solids. In rev-vdW-DF2's tests of this slab with Cl, CO and an adatom, a finer k-mesh than the energies' moved an energy of adsorption by up to 0.02 eV (2.5%), a wider cell (where the site was the same) by 0.009 eV (1.1%), and more held layers by 0.01 eV (1.2%), where the percentages are of those energies' mean size.", "method": "Plane-wave PAW DFT in our DFT code. rev-vdW-DF2 made the structures and vibrations, from starts that learned potentials proposed, and r²SCAN+rVV10, optB88-vdW and RPBE are single points on those structures. optB88-vdW is close kin to rev-vdW-DF2, so their agreement shows little. RPBE has no dispersion, so it binds large fragments too weakly, to the slab and to each other. A star marks what is adsorbed. Energies are electronic, with no zero-point energy unless they say so. PET-MAD ran with D3 dispersion. The slab is Ni36Si72, with its lowest 54 atoms held, in a cell of 1.15 nm² by 30 Å, with a dipole correction. Its k-mesh is 2×2 shifted for structures and 3×3 shifted for energies, which are extrapolated from a Gaussian smearing of 0.2 eV. Each energy had a search for lower electronic states. rev-vdW-DF2's also tested for a magnet, and the other methods have spin only where it found one. In a bond or a structure the slab's atoms are marked (s) and the layer's (l), and z is from the slab's highest atom under the layer alone. Atoms count as bonded within 1.22 times the sum of their covalent radii plus 0.1 Å, and hollows of different stacking aren't told apart. Wavenumbers are with the slab held still, so by the reduced mass the stretch of a bond to one of its atoms is too low, by up to about half where that atom is much the lighter. The layer is held still too, so the stretch of a heavy atom's bond to one of its light atoms can be several times too low. The layer's copies are spectators, and whatever the equation names is added to them. Every structure has that same count, which stay whole on the slab but are arranged anew, and its energy is taken against the layer alone, as its own search arranged it, which needn't be the lowest way. What is added can squeeze the spectators into the rest of a small cell, which can cost more than on a wide face at this coverage. Only a metal atom that is added, bare or in a complex, may bond to spectators, and not if one of its ligands is their like. Any other bond to one counts as another species, and so as another step. Whether such a layer would form, or last at a process's temperature, isn't tested here. Each reactant and product is at its lowest found, in a cell of its own with the whole layer. But SiH3Cl* was sought by landing the free molecule, so a lower form may lie behind a barrier. A path may pass through such a form, and the values still count from the given one.", "the_layer_alone_in_rev-vdW-DF2": {"copies_by_their_bonds": {"Cl to 1 Si": 9, "Cl to 1 Ni and 1 Si": 2}, "it_rebuilds_the_face": "It moves atoms of the slab by up to about 1.1 Å."}, "search": "The learned potential PET-MAD began 18 scans and 40 guesses with the bonds half made, tried tops in 112 further arrangements of the spectators, and refined the lowest. DFT tried 3 of its lowest paths, and a lower one may exist. Moves between sites, of the spectators too, are taken to be faster than the step.", "known_errors": ["Against 15 barriers of small molecules on Ru, Rh, Ir and NiAl, derived from measurements (three are those of functionals that match molecular beams, one of them RPBE), the mean absolute error was 0.41 eV (46% of the mean size) in rev-vdW-DF2, 0.50 (55%) in r²SCAN+rVV10, 0.35 (39%) in optB88-vdW and 0.16 (18%) in RPBE. On average rev-vdW-DF2 put the 7 from the gas 0.56 eV (77%) too low, the 5 splittings on the surface 0.29 eV (31%) too low and the 3 recombinations 0.28 eV (22%) too high. In rev-vdW-DF2, 29 differences between them of over 0.2 eV (0.87 on average) were 58% off, and 86% had the right sign. So rev-vdW-DF2 missed our pass mark (0.2 eV and 25%, with differences under 50% off and 85% right in sign). RPBE met it. Trends between faces are barely tested. No measured case had a halogen, a precursor or a large ligand, or was on Mo or a silicide.", "That check is of clean faces. Among spectators only two values were checked, water's binding among O on Ru and CO's barrier to burning among O on Rh (with 0.44 of a layer, against the measured 0.5), and the mean absolute error was 0.18 eV (20% of the mean size) in rev-vdW-DF2, 0.33 (37%) in r²SCAN+rVV10, 0.18 (21%) in optB88-vdW and 0.27 (30%) in RPBE. These are too few for a pass.", "A lower arrangement may exist. A fragment that is no step's reactant has seldom had such a start.", "Of 161 random states and tops on covered faces, a search twice as long from another seed found one lower by over 0.1 eV for 29 (18%), by 1.12 eV at most, and only a higher one for 25. It found one for 1 of the 2 that had none.", "In 14 random cases with no spin in the narrower cells, VASP's r²SCAN+rVV10 gave the saddles' heights over their two ends within 0.008 eV of this program's on average (1.0% of their mean size), and 0.04 eV at worst."], "outcome": "The top is a saddle that was converged on DFT's forces, with a negative curvature along its mode. DFT relaxations from its two sides gave the structures before and after it. Those could stop at 0.05 eV/Å, so either may be a shelf and no true minimum.", "top_above_the_reactants_eV": {"covered": {"rev-vdW-DF2": 1.82, "r²SCAN+rVV10": 1.92, "optB88-vdW": 1.9, "RPBE": 2.75, "range": "0.93 eV, 44% of their mean size (0.10 eV without RPBE)"}, "clean": {"rev-vdW-DF2": 0.52, "r²SCAN+rVV10": 0.56, "optB88-vdW": 0.57, "RPBE": 0.62}}, "top_above_the_free_molecule_eV": {"covered": {"rev-vdW-DF2": 1.57, "r²SCAN+rVV10": 1.67, "optB88-vdW": 1.56, "RPBE": 2.87, "range": "1.31 eV, 68% of their mean size (0.11 eV without RPBE)", "signs": "agree"}, "clean": {"rev-vdW-DF2": 0.23, "r²SCAN+rVV10": 0.26, "optB88-vdW": 0.21, "RPBE": 0.77}}, "top_above_the_products_eV": {"covered": {"rev-vdW-DF2": 1.13, "r²SCAN+rVV10": 1.27, "optB88-vdW": 1.2, "RPBE": 1.07, "range": "0.20 eV, 17% of their mean size (0.14 eV without RPBE)"}, "clean": {"rev-vdW-DF2": 1.27, "r²SCAN+rVV10": 1.53, "optB88-vdW": 1.3, "RPBE": 1.26}}, "reaction_energy_eV": {"covered": {"rev-vdW-DF2": 0.69, "r²SCAN+rVV10": 0.65, "optB88-vdW": 0.71, "RPBE": 1.67, "range": "1.02 eV, 110% of their mean size (0.06 eV without RPBE)", "signs": "agree"}, "clean": {"rev-vdW-DF2": -0.75, "r²SCAN+rVV10": -0.97, "optB88-vdW": -0.73, "RPBE": -0.64}}, "rise_of_the_top_from_the_clean_face_eV": {"rev-vdW-DF2": 1.34, "r²SCAN+rVV10": 1.41, "optB88-vdW": 1.35, "RPBE": 2.1, "range": "0.76 eV, 49% of their mean size (0.07 eV without RPBE)", "signs": "agree"}, "rates": {"about": "By transition-state theory, at kT/h over the highest in free energy of the top and the two sides, with no tunnelling, diffusion or count of equivalent paths. Where two fragments meet, a constant is per site, and is to be multiplied by both coverages. The adsorbate's atoms vibrate harmonically on a rigid slab, with imaginary modes and those under 50 cm⁻¹ raised to that, which understates the entropy of what is loosely bound. They leave out the layer's own vibrations and the entropy of its arrangements.", "°C": [200, 300, 400], "forward": {"rev-vdW-DF2_zero_point_change_to_the_top_eV": -0.07, "rev-vdW-DF2_prefactor_over_the_top_at_300_°C_per_s": "1.4e+11", "log10_rate_constant_per_s": {"rev-vdW-DF2": [-7.5, -4.2, -1.9], "r²SCAN+rVV10": [-8.6, -5.1, -2.7], "optB88-vdW": [-8.4, -5.0, -2.6], "RPBE": [-17.4, -12.4, -8.9], "range": [9.9, 8.2, 7.0], "range_without_RPBE": [1.1, 0.9, 0.8]}}, "backward": {"rev-vdW-DF2_zero_point_change_to_the_top_eV": -0.09, "rev-vdW-DF2_prefactor_over_the_top_at_300_°C_per_s": "2.0e+13", "log10_rate_constant_per_s": {"rev-vdW-DF2": [2.1, 4.1, 5.5], "r²SCAN+rVV10": [0.6, 2.9, 4.5], "optB88-vdW": [1.4, 3.6, 5.1], "RPBE": [2.7, 4.7, 6.0], "range": [2.1, 1.8, 1.5], "range_without_RPBE": [1.5, 1.2, 1.0]}}, "from_the_gas": {"about": "Of an ideal gas that is trapped at every collision, and then either leaves or takes this step, on 15 sites a nm². It assumes a free way to where the path begins, which may be a ready hole in the layer, so the real chance may be orders of magnitude lower.", "collisions_per_site_and_s_at_10_Pa": [9900.0, 9000.0, 8300.0], "log10_chance_per_collision_if_the_way_in_is_free": {"rev-vdW-DF2": [-20.0, -17.0, -14.8], "r²SCAN+rVV10": [-21.1, -17.9, -15.6], "optB88-vdW": [-19.9, -16.9, -14.8], "RPBE": [-33.9, -28.5, -24.6], "range": [14.0, 11.6, 9.8], "range_without_RPBE": [1.2, 1.0, 0.8]}}}, "in_rev-vdW-DF2": {"apart": {"SiH3Cl*": "it lies clear of the slab", "H*": "H to 1 Ni and 1 Si", "SiH2Cl*": "Si to 1 Si"}, "along_the_path": {"before": {"eV_against_the_top_on_the_structures_mesh": -1.06, "parting_Si1–H3_Å": 1.51, "bonded": "no bond to the slab"}, "top": {"eV_against_the_top_on_the_structures_mesh": 0.0, "parting_Si1–H3_Å": 2.0, "bonded": "Si to 1 Si; H to 1 Si"}, "after": {"eV_against_the_top_on_the_structures_mesh": -0.74, "parting_Si1–H3_Å": 2.73, "bonded": "Si to 1 Si; H to 1 Ni and 1 Si"}}, "at_the_top": {"bonds_to_the_slab_Å": {"Si1–Si(s)": [2.78], "H3–Si(s)": [1.64]}, "own_bonds_Å": {"Si1–H2": 1.48, "Si1–H4": 1.49, "Si1–Cl5": 2.05}, "bader_charge_e": -0.17, "bader_charges_e": {"Si1": 2.24, "H2": -0.6, "H3": -0.5, "H4": -0.59, "Cl5": -0.72}, "work_function_eV": {"the_layer_alone": 5.68, "with_it": 5.35}, "wavenumbers_cm-1": "997i 72 88 95 126 169 398 532 653 682 741 860 1485 2176 2240", "to_the_nearest_spectators_Å": ["H2–Cl(l) 2.72", "H4–Cl(l) 2.82", "H4–Cl(l) 2.89"], "structure_Å": "Si1 0.00 0.00 2.10; H2 0.00 1.40 2.58; H3 -0.94 0.54 0.41; H4 1.31 -0.70 2.17; Cl5 -1.36 -0.99 3.25; Si(s) 0.05 -0.18 -0.68; Cl(l) -1.37 3.45 1.43; Cl(l) 3.97 -0.38 1.31; Cl(l) 2.45 -3.23 1.35"}}, "notes": ["The two faces' tops are bound in unlike ways, so their difference includes a change of path.", "In RPBE the reactant lies above the free molecule at this structure, so barriers and rates from that state mean little there."], "notes_on_the_results": {"doubts": ["SiH3Cl*, with the layer, moves an atom of the slab by about 1.06 Å, so it doesn't simply lie on the face as that was cut.", "H*, with the layer, moves an atom of the slab by about 1.37 Å, so it doesn't simply lie on the face as that was cut.", "SiH2Cl*, with the layer, moves an atom of the slab by about 1.09 Å, so it doesn't simply lie on the face as that was cut.", "The top, with the layer, moves an atom of the slab by about 1.1 Å, so it doesn't simply lie on the face as that was cut."]}, "run_times": ["a search for a fragment's layers with the learned potential PET-MAD (126 atoms): 3,204 s on 16 vCPUs (AMD EPYC).", "anneals by molecular dynamics, and relaxations with a learned potential, and not DFT (119 atoms): 71 s on one shared H100.", "relaxations with a learned potential, and not DFT (119 atoms): 1 s on one shared H100.", "rev-vdW-DF2 relaxation of a slab in our DFT code, 5 runs (119 atoms): 93 to 168 s each on 16 vCPUs (AMD EPYC, Intel Xeon).", "rev-vdW-DF2 single point on a slab in our DFT code, with a search for lower electronic states, 4 runs (119 to 124 atoms): 76 to 462 s each on 16 vCPUs (AMD EPYC, Intel Xeon).", "a search for a fragment's poses with the learned potential PET-MAD (113 atoms): 447 s on 16 vCPUs (AMD EPYC).", "a search for a step's saddles with the learned potential PET-MAD, 2 runs (113 to 124 atoms): 2,515 to 3,520 s each on 16 vCPUs (AMD EPYC).", "a search for a fragment's poses among spectators with the learned potential PET-MAD (124 atoms): 602 s on 16 vCPUs (Intel Xeon).", "rev-vdW-DF2 search for a saddle and its ends in our DFT code, with the learned potential PET-MAD choosing the steps (124 atoms): 958 s on 16 vCPUs (AMD EPYC).", "r²SCAN+rVV10 single point on a slab in our DFT code, with a search for lower electronic states, 2 runs (119 to 124 atoms): 258 to 612 s each on 16 vCPUs (AMD EPYC, Intel Xeon).", "optB88-vdW single point on a slab in our DFT code, with a search for lower electronic states, 2 runs (119 to 124 atoms): 74 to 109 s each on 16 vCPUs (AMD EPYC, Intel Xeon).", "RPBE single point on a slab in our DFT code, with a search for lower electronic states, 2 runs (119 to 124 atoms): 44 to 58 s each on 16 vCPUs (AMD EPYC).", "rev-vdW-DF2 force constants of an adsorbate by finite differences in our DFT code (124 atoms): 599 s on 16 vCPUs (AMD EPYC)."]}